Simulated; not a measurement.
{"formula": "Mg2CrN3", "space_group": "Cmc2_1", "property": "magnetic ground state among collinear orders", "method": {"name": "r²SCAN", "program": "dft", "known_error": "On insulators without a U in our tests, it told rightly whether a magnet has a net moment or is an antiferromagnet in 124 of 135, missed measured ordered moments by 0.4 μB on average, and gave an order to 9 of 22 that really have none. Its competing phases and elements may have used one too. Put on one zero, their energies agreed within 0.13 meV per atom in nine of ten, but about one magnetic run in fifty ended in another state."}, "notes": ["The moments are spins alone, and a site's is that within a sphere whose radius is about 0.4 of its atom's shortest bond.", "A label such as N1 counts that element's sites, in the structure's order."], "caution": "Some of these results are doubtful; see the notes after them.", "structure": {"cell": {"a": 9.978, "b": 5.821, "c": 4.83}, "sites": [["Mg", "8b", 0.1625, 0.17, 0], ["Cr", "4a", 0, 0.3279, 0.4841], ["N", "4a", 0, 0.3716, 0.1079], ["N", "8b", 0.1492, 0.1844, 0.555]], "relaxed_in": "r²SCAN", "starting_structure": "a calculated one from the Materials Project"}, "values": {"magnetic_order": "ferromagnetic", "kind_of_order_is_decided_in_this_method": true, "net_moment_μB_per_formula_unit": 1.0, "magnetisation_T": 0.17, "site_moments_μB": {"Cr": 0.9, "N1": -0.03, "N2": -0.06}, "list_of_orders": [{"order": "parallel spins", "energy_meV_per_magnetic_atom": 0}, {"order": "spins opposed in none of the Cr–Cr pairs at 3.14 Å, none at 4.52 Å, half at 5.62 Å and half at 5.78 Å", "energy_meV_per_magnetic_atom": 4.1}, {"order": "spins opposed in none of the Cr–Cr pairs at 3.14 Å, all at 4.52 Å, half at 5.62 Å and half at 5.78 Å", "energy_meV_per_magnetic_atom": 4.4}, {"order": "spins opposed in none of the Cr–Cr pairs at 3.14 Å, none at 4.52 Å, all at 5.62 Å and all at 5.78 Å", "energy_meV_per_magnetic_atom": 8.2}, {"order": "spins opposed in all of the Cr–Cr pairs at 3.14 Å, all at 4.52 Å, none at 5.62 Å and all at 5.78 Å (0.7 μB on Cr)", "energy_meV_per_magnetic_atom": 54}]}, "ground_state": {"method": "r²SCAN", "program": "dft", "energy_above_hull_meV_per_atom": 26}, "notes_on_the_results": {"notes": ["By their coarse meshes of k-points, the list's energies can be several meV off.", "This is the lowest state found from 16 collinear starts. The list's distances and energies, per Cr, are from rougher runs with fewer k-points, on the structure relaxed from parallel spins. With the full k-points, and relaxed only where that promised a gain, the best other state of short period lies 4.4 meV per Cr higher. An order that turns over less often, as with two layers up and two down, lies closer to parallel spins, at +4.1 meV per Cr with the full k-points, but isn't counted as the best other state. The list leaves out further states, from +34 up.", "Calculated moments can open a gap as narrow as this crystal's in one that is really a metal, as r²SCAN's do in TaSe₂, though a real gap may also be wider."]}}